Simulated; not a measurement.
{"film": "amorphous Ga–Zn oxide (Ga:Zn = 2:1)", "defect": "one F in place of an O", "series": "F atoms in place of O in amorphous Ga–Zn oxide (Ga:Zn = 2:1), from site to site", "method": "Plane-wave PAW DFT in our DFT code, at the one k-point (¼, ¼, ¼) and at the film's own fixed lattice. r²SCAN found the structures, with the middle of a smooth cutoff at 330 eV in the searches and then at 540 eV. HSE06, DD-PBE0 and HISS are single points at those structures, at 510 eV. DD-PBE0 has 1/ε∞ = 0.313 of exact exchange, by the film's calculated ε∞, and HISS is a double range-separated hybrid. An even number of electrons was relaxed without spin, and then tested for a lower magnetic state in r²SCAN, but not in the hybrids. \"HSE06, relaxed\" is no single point, but has each structure converged again in HSE06. At each charge DFT relaxed starting structures about the site. Where a first round of those gave a form of the wanted sort, with an even number of electrons, a learned potential proposed more. The lowest form of that sort was taken, which needn't be the lowest in the cell. Where hops were searched, it then settled, step by step, into any lower minimum that it reaches with its charge kept, either over less than 0.2 eV or, if that minimum is no hop away, by a way no higher than its lowest hop. The film wasn't annealed about it. At +1 it's the ion F⁻ at the chosen O's site, or within 2.5 Å of it. At −1, r²SCAN searched for a form that traps two further electrons on metals, of which one lies within 4.2 Å of that site or of the ion. Where there is none, or the level (+1/−1) lies over the conduction edge, it's a shallow donor as far as this search shows, and any such trap is at most metastable. Its starts had the ion at or beside its site, so that form and level are for an ion that has had no time to diffuse away. Parting into a neutral vacancy and a distant ion is often lower, and is estimated apart, where both were calculated. That adds the vacancy's formation energy to that of the added ion that is its cell's lowest in r²SCAN, with no interaction or barrier. Charge 0 wasn't searched, since all three traps of one electron that we tested gave it to the band in a larger cell. A formation energy has the Fermi level at the same method's conduction edge, counts F from ½F₂ and O from ½O₂ at rest, and has Kumagai and Oba's correction for a charge's images. A level (q/q′) is the Fermi level at which those charges' lowest forms tie. Unless they say otherwise, levels are counted from the same method's conduction edge in the perfect cell, with its atoms at rest, so a positive one is in the band. The valence edge is that cell's highest filled level, and a level under it means that the holes would rather be in the band. Two charges' forms may lie at different places, and what is calculated from both then includes the energy of that move. The edges are from a 2×2×2 mesh through Γ. Electrons that spread over more than a quarter of the atoms are the band's, and give no value. Atoms' charges and spins, lengths and harmonic wavenumbers are r²SCAN's, the last with all but the defect's own atoms held. A free energy adds the ideal gases, those atoms' modes and an O₂'s spin states, less the chosen O's three modes for each O of the film that those atoms include or replace, and no other change in the film's vibrations or edges. To see whether the glass itself had relaxed, each of r²SCAN's forms was undone and relaxed, which can miss a gain. A form one hop away wasn't, and may include one. It's the end of a hop that was recorded, and others may end lower. In, Ga and Zn count as bonded to O, F or N within 2.65, 2.35 and 2.5 Å, and to Cl within 0.35 more. Two anions are bonded within 2.1 Å, or 2.3 with Cl. A metal's count of O leaves out an added O₂. Its bond to O is broken or made if it passes that length by 0.15 Å on both sides. Coordinates are in Å from the middle of the defect's anions, or from the O that has most of a lone hole, as are a form's distances to the chosen site and to other forms. The film's change leaves out any atom that is added or taken out, with its bonds.", "film's_making": "The film is modelled by 8 cubic, periodic and stoichiometric cells of 168 atoms, with no surface and no hydrogen of their own. A learned potential cooled each from a melt, at 10 K/ps from 1,900 to 700 K, at no pressure. r²SCAN relaxed the cells to zero pressure, though a cube keeps a shear stress of about 1 GPa, and aged them: it put a vacancy (neutral, and +2) or a proton at each O, or a hydride beside each metal atom, relaxed, undid that and relaxed again, and kept any form that was over 0.04 eV lower with no O–O or metal–metal bond. A wider search can still find lower ones. A sputtered or ALD film isn't made so, and its structure may differ.", "known_errors": "At 30 sites of ten such defects in three compositions, r²SCAN's search was repeated with up to twice the starts and other random shakes. Of their 55 forms, 51 kept their energy within 0.05 eV. The other four differed by 0.3 to 0.5 eV (20 to 35% of r²SCAN's mean gap), two each way, so a search can miss a lower form. The two that fell were among the five traps beside F or Cl, so the level (+1/−1) may well be too high, there by 0.15 eV. In cells four times as large, relaxed again in r²SCAN at the lower cutoff and with no new search, 55 formation energies moved by 0.13 eV, and 39 levels by 0.12 (root mean squares; both about 9% of that gap). Those of charged added O, of two holes and of two trapped electrons moved by up to 0.5. At the same structures, 16 r²SCAN levels differed in VASP by 0.04 eV, and 47 formation energies by 0.08 (root mean squares; 3 and 6% of that gap). From each method's conduction edge, 27 two-electron levels of added O, and of N, F or Cl in an O's place, lay on average 0.60 eV higher in r²SCAN than in the RPA with G₀W₀'s edge, and 0.42 higher in HSE06 (20 and 14% of G₀W₀'s gap). DD-PBE0's and HISS's differed from the RPA's by 2 and 4% of it (root mean squares).", "lab_check": "No energy or level of this defect in an amorphous film was compared with a measurement, so those and their trends with composition are unchecked. In crystals, the enthalpies of making ZnF₂ and GaF₃ from their metals' oxides and F₂, with O₂ given off, were compared with measured ones, at 298 K and with r²SCAN's harmonic modes. HSE06's were 2.5% off (0.05 eV for each F; a root mean square), within our bar of 0.2 eV, r²SCAN's and DD-PBE0's 3%, and HISS's 6%. In crystalline In₂O₃ and ZnO, r²SCAN's search found no form that traps further electrons. That agrees with measured films of In₂O₃ and (Mg,Zn)O, in which F is a shallow donor, though most of their F gives no carrier. HSE06's gap of amorphous InGaZnO₄ is 21% under measured ones, and DD-PBE0's and HISS's are 8 to 9% over.", "cell": {"atoms": "Ga48 Zn24 O96", "side_Å": 12.79, "film's_density_g/cm³": 5.08}, "site": "cell 5, site 164 (Ga2Zn), an O that was chosen at random, apart from its cell's others", "that_O_in_the_perfect_film": {"its_metals_(and_how_many_O_each_has)": "Ga at 1.82 Å (4 O), Ga at 1.84 Å (4 O), Zn at 1.95 Å (5 O)", "Bader_charge_e": -1.32, "electron's_potential_energy_over_the_mean_at_O_eV": -0.01, "atoms_within_3.5_Å_of_it_xyz": "O 0.00 0.00 0.00; Ga -0.65 1.52 -0.77; Ga 1.50 -0.98 0.39; Zn -1.31 -1.38 0.46; O 0.47 -2.52 0.56; O 2.18 0.27 1.62; O 0.42 2.87 -0.22; O -2.67 -0.64 -1.03; O -0.14 -1.69 -2.41; O -1.01 1.16 -2.53; Zn 1.23 2.25 1.49; O -2.28 2.00 -0.01; O -2.45 0.00 1.87; Ga -1.62 -0.60 -2.57; O 0.18 1.29 2.99; O 3.06 -1.65 -0.38"}, "cell's_gap_eV": {"r²SCAN": 2.04, "HSE06": 3.27, "DD-PBE0": 4.62, "HISS": 4.23, "HSE06, relaxed": 3.29}, "calculated_static_permittivity_in_the_correction": 10.4, "charges": [{"charge": "+1", "starting_structures": "35", "it_is": "a fluoride ion", "its_anions": [{"atom": "F", "its_metals_(and_how_many_O_each_has)": "Ga at 1.85 Å (3 O), Zn at 2.06 Å (4 O)", "Bader_charge_e": -0.79}], "from_the_chosen_site_Å": 0.16, "film's_change": {"furthest_move": "O by 1.22 Å", "move_over_0.5_Å": "7 O, 1 Zn and 2 Ga", "bonds_broken": "2 Ga–O and 2 Zn–O", "bonds_made": "3 Ga–O and 1 Zn–O"}, "atoms_within_3.5_Å_xyz": "F 0.00 0.00 0.00; Ga -0.65 1.47 -0.91; Zn -1.24 -1.50 0.68; Ga 1.98 -1.28 0.95; O 0.56 -2.46 0.68; O 2.40 0.49 1.06; Zn 1.28 2.05 1.37; O 0.52 2.73 -0.34; O -2.55 -0.77 -1.04; O -2.23 1.88 -0.08; O -2.31 -0.15 1.81; O -0.91 1.00 -2.63; O -0.11 -1.81 -2.39; O 0.28 1.01 2.96; Ga -1.58 -0.75 -2.62; Ga -3.35 0.38 0.26", "its_own_atoms'_wavenumbers_cm⁻¹": [489, 290, 166], "formation_energy_eV": {"r²SCAN": -0.77, "HSE06": -0.52, "DD-PBE0": -0.05, "HISS": -0.33, "HSE06, relaxed": -0.5}, "of_which_the_images'_correction_in_r²SCAN_eV": 0.08, "to_add_for_a_free_energy_eV": {"against": "1 bar of F₂ and 0.2 bar of O₂"}}, {"charge": "−1", "starting_structures": "47, of which 25 shared their charge with a band, or had no bond to hold it", "it_is": "a fluoride ion, with two electrons trapped near it", "its_anions": [{"atom": "F", "its_metals_(and_how_many_O_each_has)": "Ga at 1.85 Å (3 O), Zn at 2.12 Å (4 O)", "Bader_charge_e": -0.8}], "trapped_electrons": {"of_the_highest_filled_level": "Ga with 3 O has 20% (and gains 0.64 e), Ga with 4 O has 18% (and gains 0.58 e)", "closest_of_those_metals": "Ga–Ga at 2.52 Å, against 3.25 in the perfect film"}, "from_the_chosen_site_Å": 0.08, "film's_change": {"furthest_move": "O by 2.68 Å", "move_over_0.5_Å": "13 O, 5 Zn and 4 Ga", "bonds_broken": "5 Ga–O and 6 Zn–O", "bonds_made": "6 Ga–O and 7 Zn–O"}, "atoms_within_3.5_Å_xyz": "F 0.00 0.00 0.00; Ga -0.70 1.47 -0.88; Zn -1.38 -1.50 0.61; Ga 1.85 -1.26 1.06; O 0.44 -2.46 0.66; O 2.26 0.51 1.28; O -2.47 -0.74 -1.06; O 0.44 2.76 -0.27; Zn 1.19 2.14 1.49; O -0.80 1.01 -2.63; O -2.30 1.90 -0.11; O -2.41 -0.14 1.78; Ga -1.36 -0.86 -2.64; O 0.13 1.00 3.01; Ga -3.43 0.40 0.20", "its_own_atoms'_wavenumbers_cm⁻¹": [475, 286, 149], "trapped_electrons'_Kohn–Sham_level_from_the_conduction_edge_eV": {"r²SCAN": -1.35, "HSE06": -2.14, "DD-PBE0": -3.34, "HISS": -2.8, "HSE06, relaxed": -2.14}, "formation_energy_eV": {"r²SCAN": 0.64, "HSE06": 0.47, "DD-PBE0": 0.0, "HISS": 0.39, "HSE06, relaxed": 0.46}, "of_which_the_images'_correction_in_r²SCAN_eV": 0.08, "to_add_for_a_free_energy_eV": {"against": "1 bar of F₂ and 0.2 bar of O₂"}}], "between_the_charges'_forms_in_r²SCAN_Å": {"+1 and −1": 0.1}, "levels_from_the_conduction_edge_eV": {"(+1/−1)": {"r²SCAN": 0.71, "HSE06": 0.5, "DD-PBE0": 0.03, "HISS": 0.36, "HSE06, relaxed": 0.48}}, "stablest_of_these_charges_at_the_conduction_edge,_before_any_hop": {"r²SCAN": "+1", "HSE06": "+1", "DD-PBE0": "+1", "HISS": "+1", "HSE06, relaxed": "+1"}, "those_methods_agree_on_it": true, "formation_energy_of_this_site's_bare_vacancy,_before_any_settling_elsewhere,_by_charge_eV": {"+2": {"r²SCAN": 4.59, "HSE06": 4.9, "DD-PBE0": 6.06, "HISS": 5.87, "HSE06, relaxed": 4.93}, "0": {"r²SCAN": 3.9, "HSE06": 3.73, "DD-PBE0": 3.89, "HISS": 4.21, "HSE06, relaxed": 3.73}}, "energy_of_filling_it_from_½F₂,_with_electrons_at_the_conduction_edge_eV": {"from charge 0 to +1": {"r²SCAN": -4.67, "HSE06": -4.25, "DD-PBE0": -3.94, "HISS": -4.53, "HSE06, relaxed": -4.23}, "from charge +2 to +1": {"r²SCAN": -5.36, "HSE06": -5.42, "DD-PBE0": -6.11, "HISS": -6.19, "HSE06, relaxed": -5.43}}, "if_it_parts_into_that_vacancy_and_a_distant_ion": {"added_ions_compared_in_this_cell": 2, "formation_energy_of_the_lowest_at_−1_eV": {"r²SCAN": -4.28, "HSE06": -4.45, "DD-PBE0": -5.18, "HISS": -5.27, "HSE06, relaxed": -4.46}, "its_sum_with_the_neutral_vacancy's_eV": {"r²SCAN": -0.38, "HSE06": -0.72, "DD-PBE0": -1.29, "HISS": -1.06, "HSE06, relaxed": -0.74}, "that_sum_over_the_searched_form_at_−1_eV": {"r²SCAN": -1.02, "HSE06": -1.19, "DD-PBE0": -1.29, "HISS": -1.45, "HSE06, relaxed": -1.2}, "level_(+1/−1)_with_that_sum,_from_the_conduction_edge_eV": {"r²SCAN": 0.19, "HSE06": -0.1, "DD-PBE0": -0.62, "HISS": -0.37, "HSE06, relaxed": -0.12}}, "notes": ["At charge +1, this is the form into which it settled while its hops were searched, 0.21 eV under the first search's lowest in r²SCAN. ", "At charge −1, the film doesn't go back once the defect is undone, but in r²SCAN stays 1.22 eV over where it began.", "In r²SCAN, HSE06, DD-PBE0, HISS and relaxed HSE06 it's a shallow donor here, unless the ion can leave its site behind, and this form at −1 is at most metastable."], "note_on_the_runs": "A run of rough relaxations has up to four, with the time of all and the steps of the longest.", "run_times": ["rough r²SCAN relaxations of a search, in our DFT code, 48 runs (168 atoms): 62 to 2,015 s each on 4 vCPUs (AMD EPYC, AMD EPYC 9755, Intel Xeon).", "relaxations with a learned potential, and not DFT (168 atoms): 8 s on one shared H100.", "r²SCAN relaxation and single point, in our DFT code, 7 runs (168 atoms): 169 to 351 s each on 8 vCPUs (AMD EPYC, AMD EPYC 9755, Intel Xeon).", "single points in HSE06, DD-PBE0, HISS, with the search for lower states, in our DFT code, 4 runs (168 atoms): 39 to 72 s each on one H100.", "HSE06 relaxation and single point, in our DFT code, 4 runs (168 atoms): 21 to 37 s each on one H100.", "r²SCAN force constants by finite differences, in our DFT code, 4 runs (168 atoms): 202 to 408 s each on 8 vCPUs (AMD EPYC, AMD EPYC 9755, Intel Xeon).", "the molecule F₂ in each method, with its modes, in our DFT code (2 atoms): 292 s on 8 vCPUs (AMD EPYC).", "the molecule O₂ in each method, in our DFT code (2 atoms): 43 s on one H200.", "single points in r²SCAN, HSE06, DD-PBE0, HISS, with the search for lower states, in our DFT code (168 atoms): 124 s on one H100.", "single points in HSE06, with the search for lower states, in our DFT code (168 atoms): 37 s on one H100."]}